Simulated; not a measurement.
{"material": "amorphous Co₆₅B₃₅", "nominal_atomic_percent": {"B": 35.0, "Co": 65.0}, "how_its_cells_were_made": "The learned potential PET-OMat-S 1.0 cooled 4 melts of about 100 atoms (starting temperature 2400 to 2600 K) at 66 to 71 K/ps, with its pressure corrected to DFT's, to 45% of their starting temperature, and then to 300 K in a few ps. VASP, in r²SCAN at one k-point, with collinear spin from a ferromagnetic start, then relaxed each glass's atoms and volume at 0 K. So fast a quench leaves more disorder than a real glass has, and the composition may really crystallise or unmix.", "cell": "Number 1 of 4. One cell's values scatter about the glass's.", "atoms_in_the_cell": {"B": 35, "Co": 65}, "structure": {"method": "A learned potential's quench, relaxed in r²SCAN by VASP.", "cubic_cell_side_angstrom": 9.596, "positions_angstrom": {"B": [[0.39, 4.47, 6.46], [3.84, 9.33, 2.5], [4.9, 5.76, 3.61], [1.7, 1.62, 3.77], [7.92, 5.62, 8.8], [3.4, 8.82, 5.27], [7.65, 6.35, 2.23], [0.12, 0.52, 0.88], [9.36, 6.41, 2.47], [0.93, 4.87, 4.77], [0.52, 3.78, 0.8], [8.25, 1.58, 4.17], [8.39, 7.89, 2.81], [6.14, 9.16, 9.34], [2.23, 7.56, 5.05], [0.22, 2.47, 3.75], [0.62, 8.59, 0.09], [8.42, 0.72, 7.53], [7.92, 3.76, 8.57], [5.05, 0.66, 8.31], [5.05, 7.33, 7.19], [5.54, 8.85, 2.92], [2.95, 1.91, 0.48], [4.23, 9.33, 6.77], [7.14, 8.62, 5.36], [5.0, 6.61, 5.29], [2.66, 7.81, 2.22], [4.73, 4.29, 0.79], [8.18, 7.09, 7.87], [2.03, 5.75, 8.8], [2.12, 8.72, 8.49], [4.54, 1.96, 4.26], [3.04, 2.63, 6.95], [1.55, 1.56, 6.92], [4.42, 2.64, 1.24]], "Co": [[3.46, 5.81, 2.14], [1.75, 8.93, 6.45], [6.41, 2.95, 0.94], [4.81, 5.3, 7.01], [5.76, 1.38, 2.72], [5.06, 1.66, 6.59], [6.3, 9.07, 7.25], [8.57, 6.03, 4.44], [6.78, 6.95, 6.28], [7.13, 4.54, 3.07], [6.16, 4.63, 8.86], [2.34, 3.87, 3.42], [6.82, 1.67, 8.48], [9.54, 0.54, 2.93], [3.08, 0.91, 8.12], [3.99, 7.62, 3.79], [0.1, 4.41, 2.9], [2.11, 9.23, 3.66], [0.25, 0.99, 5.4], [1.63, 2.79, 8.69], [2.73, 3.92, 0.92], [0.59, 7.33, 8.17], [4.74, 0.72, 0.68], [5.26, 9.54, 4.89], [0.05, 8.23, 4.44], [8.7, 6.94, 0.52], [6.4, 2.65, 4.51], [4.75, 3.78, 2.93], [6.38, 7.08, 8.84], [7.44, 1.06, 5.89], [2.39, 7.37, 0.27], [8.23, 4.6, 0.91], [4.12, 3.53, 5.46], [0.26, 4.81, 8.57], [3.02, 1.22, 5.35], [2.44, 4.59, 7.18], [1.11, 5.68, 1.11], [0.6, 0.54, 8.36], [2.32, 0.06, 1.0], [4.25, 8.43, 8.61], [7.4, 9.43, 3.64], [8.22, 2.6, 2.44], [4.54, 7.85, 1.3], [9.1, 2.66, 7.24], [4.07, 5.83, 9.23], [2.94, 6.94, 7.29], [4.26, 3.04, 8.65], [8.14, 5.15, 6.84], [5.83, 5.79, 1.52], [6.2, 4.95, 5.07], [8.74, 8.53, 6.57], [6.84, 8.18, 1.48], [7.49, 0.78, 1.19], [1.14, 2.19, 1.73], [1.5, 6.43, 3.53], [8.18, 8.96, 8.99], [1.46, 3.07, 5.52], [8.94, 2.31, 0.04], [6.54, 3.41, 6.81], [8.59, 3.53, 4.99], [0.86, 6.46, 6.03], [6.43, 7.14, 3.74], [0.68, 8.14, 1.98], [3.16, 5.6, 5.03], [3.34, 1.65, 2.65]]}}, "density": {"method": "The volume that VASP's r²SCAN gave after the learned potential's quench.", "known_error": "Against 31 measured amorphous metals it was 3% high on average, and its root-mean-square error in a change was 9%.", "g_per_cm3": 7.91}}